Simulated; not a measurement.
{"formula": "SrLa4In5", "space_group": "P4/mmm", "property": "Bader charges", "method": {"name": "r²SCAN, with Bader's analysis of the density", "program": "our DFT code", "known_error": "In our tests on over 100 crystals, our DFT code's and VASP's mean charges of an element differed by 0.01 e in the median, and by about 0.3 e at most, in perchlorates, where our DFT code's match a calculation with all the electrons."}, "notes": ["Sites are numbered by element in the order of the structure's list, and are given only where an element's atoms differ by 0.05 e or more.", "A Bader charge is not an oxidation state: in a salt it's usually smaller, and in an alloy it also counts how the atoms share the space.", "Our own script averages the atoms' charges, and gives any maximum of the density on a bond between two like atoms of a non-metal or metalloid to those atoms.", "Electrons between the atoms, as in an electride, count as an atom's unless the density has a maximum there."], "values": {"mean_charges_e": {"Sr": 1.28, "La": 1.2, "In": -1.22}, "charges_of_unlike_sites_e": {"In1": -1.18, "In2": -1.28, "In3": -1.17}, "mean_basin_volumes_Å3": {"Sr": 21.6, "La": 26.5, "In": 37.4}}, "structure": {"cell": {"a": 3.981, "c": 19.869}, "sites": [["Sr", "1a", 0, 0, 0], ["La", "2g", 0, 0, 0.2015], ["La", "2g", 0, 0, 0.4012], ["In", "1d", 0.5, 0.5, 0.5], ["In", "2h", 0.5, 0.5, 0.1059], ["In", "2h", 0.5, 0.5, 0.3033]], "relaxed_in": "r²SCAN", "starting_structure": "a calculated one from the Alexandria database"}, "ground_state": {"method": "r²SCAN", "program": "our DFT code", "energy_above_hull_meV_per_atom": 26, "magnetic_order": "none"}, "run_times": {"this_property": ["Our DFT code, r²SCAN single point with Bader charges (10 atoms, 324 k-points): 34 s on 4 vCPUs (AMD EPYC)."]}}